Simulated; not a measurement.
{"formula": "La6Sb3Se2S", "space_group": "C2/m", "property": "orbital make-up of the electronic states", "method": {"name": "r²SCAN+rVV10, with Löwdin's projections of the states", "program": "our DFT code", "known_error": "In our tests on 61 crystals, our DFT code and VASP agreed within 0.05 eV on a centre and 1 point on a share nine times in ten, but another choice of orbitals often changes a share by 10 to 60% of itself, and typically moves a centre by 0.1 eV, or by 0.3 for an early metal's d and 0.7 for a metal's p."}, "notes": ["Our DFT code projects the states on free atoms' orbitals, made orthogonal by Löwdin's method, and our own script averages over energy, so counts and shares are approximate.", "A shell's centre is the mean energy of the middle 80% of its filled states, over all its element's atoms, and its marks are the means around their 10% and 90% points. Its count includes its share of the bonds, so a formally empty shell has one too.", "Energies are from the Fermi level, and states are counted down to −12 eV, or −17 for La 5d, Sb 5s, Sb 5p, Se 4p and S 3p. A shell may have gaps between its marks, so its centre is a mean and needn't be a level. Weight in a distant band can pull a mark far out, and the centre too.", "Densities of states are of both spins, and are converged to about 5%, except beside narrow peaks and in dips. Those at the Fermi level are averaged over about 0.1 eV, so beside a steep edge they take in its tail.", "The rest of the states lies in shells that aren't named, such as most elements' outer s, or in no orbital, as between the atoms. Most metals' empty p shells aren't projected on, so their neighbours' counts and shares take in part of that weight.", "The d shell of La is wide enough to take in part of the neighbours' states, so its weight in the filled states and at the Fermi level can be too high.", "The f shell of La is empty in the free atom, so its count is mixed in from other states, and its weight in the filled states and at the Fermi level depends much on the projection.", "These states are calculated without spin–orbit coupling, which would split Sb 5p and Se 4p."], "structure": {"cell": {"a": 19.305, "b": 4.45, "c": 8.848, "beta": 102.8}, "sites": [["La", "4i", 0.1607, 0, 0.5867], ["La", "4i", 0.1686, 0, 0.0784], ["La", "4i", 0.4988, 0, 0.2636], ["Sb", "2a", 0, 0, 0], ["Sb", "4i", 0.3318, 0, 0.6658], ["Se", "4i", 0.3339, 0, 0.1665], ["S", "2c", 0, 0, 0.5]], "relaxed_in": "r²SCAN+rVV10", "starting_structure": "a calculated one from the Alexandria database"}, "values": {"filled_shells": {"La 5d": {"electrons_per_atom": 2.0, "centre_eV": null, "lower_mark_eV": null, "upper_mark_eV": -0.4}, "La 4f": {"electrons_per_atom": 0.2, "centre_eV": -2.08, "lower_mark_eV": -4.6, "upper_mark_eV": -0.2}, "Sb 5s": {"electrons_per_atom": 1.5, "centre_eV": -9.16, "lower_mark_eV": -9.4, "upper_mark_eV": -8.8}, "Sb 5p": {"electrons_per_atom": 3.7, "centre_eV": -2.32, "lower_mark_eV": -3.1, "upper_mark_eV": -1.7}, "Se 4p": {"electrons_per_atom": 4.5, "centre_eV": -4.28, "lower_mark_eV": -4.8, "upper_mark_eV": -3.3}, "S 3p": {"electrons_per_atom": 4.6, "centre_eV": -4.48, "lower_mark_eV": -4.8, "upper_mark_eV": -3.7}}, "states_at_the_fermi_level_per_eV_per_atom": 0.43, "mean_states_per_eV_per_atom_in_ranges_from_the_fermi_level": {"−1.5 to 0 eV": 0.19, "−0.3 to 0 eV": 0.39, "0 to 0.3 eV": 0.43, "0 to 1.5 eV": 0.93}, "shares_at_the_fermi_level_percent": {"La 5d": 72, "La 4f": 14, "Sb 5p": 6, "Se 4p": 2, "S 3p": 1, "the rest": 5}, "states_at_the_fermi_level_per_eV_per_atom_of_its_element": {"La 5d": 0.62, "La 4f": 0.12, "Sb 5s": 0.002, "Sb 5p": 0.1, "Se 4p": 0.055, "S 3p": 0.045}}, "ground_state": {"method": "r²SCAN+rVV10", "program": "our DFT code", "energy_above_hull_meV_per_atom": 21, "magnetic_order": "none"}, "notes_on_the_results": {"notes": ["Part of La 5d lies far down, among the s bands, which pull its lower mark down to −8.0 eV, and can pull its centre too, which comes out at −2.95 eV, so neither is given as a value.", "Within 1.5 eV of the Fermi level the density of states, per eV and atom and averaged over about 0.1 eV, is highest (3.35) at the upper end of that range. Within 1.5 eV of the Fermi level it is lowest (0.028) at −1.20 eV."]}, "run_times": {"this_property": ["Our DFT code, r²SCAN+rVV10 single point with density of states (12 atoms, 256 k-points, 1,800-point k-mesh for the density of states): 3.3 min on 16 vCPUs (Intel Xeon)."]}}